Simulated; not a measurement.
{"formula": "MgCdInCl5", "space_group": "C2/c", "property": "Bader charges", "method": {"name": "r²SCAN+rVV10, with Bader's analysis of the density", "program": "our DFT code", "known_error": "In our tests on over 100 crystals, our DFT code's and VASP's mean charges of an element differed by 0.01 e in the median, and by about 0.3 e at most, in perchlorates, where our DFT code's match a calculation with all the electrons."}, "notes": ["Sites are numbered by element in the order of the structure's list, and are given only where an element's atoms differ by 0.05 e or more.", "A Bader charge is not an oxidation state: in a salt it's usually smaller, and in an alloy it also counts how the atoms share the space.", "Our own script averages the atoms' charges, and gives any maximum of the density on a bond between two like atoms of a non-metal or metalloid to those atoms.", "The remaining notes are on the crystal's structure and ground state.", "The gap of a halide in r²SCAN+rVV10 is typically 25 to 35% too narrow, by our tests."], "values": {"mean_charges_e": {"Mg": 1.75, "Cd": 1.18, "In": 0.82, "Cl": -0.75}, "charges_of_unlike_sites_e": {"Cl1": -0.84, "Cl2": -0.73, "Cl3": -0.73}, "mean_basin_volumes_Å3": {"Mg": 5.6, "Cd": 19.6, "In": 30.4, "Cl": 31.2}}, "structure": {"cell": {"a": 8.509, "b": 11.432, "c": 9.23, "beta": 109.32}, "sites": [["Mg", "4a", 0, 0, 0], ["Cd", "4e", 0, 0.3258, 0.25], ["In", "4e", 0, 0.6677, 0.25], ["Cl", "4e", 0, 0.9271, 0.25], ["Cl", "8f", 0.1195, 0.1971, 0.0972], ["Cl", "8f", 0.2049, 0.4297, 0.4653]], "relaxed_in": "r²SCAN+rVV10", "starting_structure": "a calculated one from the Alexandria database"}, "ground_state": {"method": "r²SCAN+rVV10", "program": "our DFT code", "energy_above_hull_meV_per_atom": 68, "magnetic_order": "none"}, "run_times": {"this_property": ["Our DFT code, r²SCAN+rVV10 single point with Bader charges (16 atoms, 100 k-points): 44 s on 16 vCPUs (Intel Xeon)."]}}